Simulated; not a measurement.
{"formula": "LaAu4Al8Si", "space_group": "P4mm", "property": "Bader charges", "method": {"name": "r²SCAN, with Bader's analysis of the density", "program": "our DFT code", "known_error": "In our tests on over 100 crystals, our DFT code's and VASP's mean charges of an element differed by 0.01 e in the median, and by about 0.3 e at most, in perchlorates, where our DFT code's match a calculation with all the electrons."}, "notes": ["Sites are numbered by element in the order of the structure's list, and are given only where an element's atoms differ by 0.05 e or more.", "A Bader charge is not an oxidation state: in a salt it's usually smaller, and in an alloy it also counts how the atoms share the space.", "Our own script averages the atoms' charges, and gives any maximum of the density on a bond between two like atoms of a non-metal or metalloid to those atoms.", "Electrons between the atoms, as in an electride, count as an atom's unless the density has a maximum there.", "The values leave out spin–orbit coupling."], "structure": {"cell": {"a": 4.289, "c": 14.256}, "sites": [["La", "1a", 0, 0, 0], ["Au", "1a", 0, 0, 0.2778], ["Au", "1a", 0, 0, 0.6961], ["Au", "1b", 0.5, 0.5, 0.4878], ["Au", "1b", 0.5, 0.5, 0.902], ["Al", "2c", 0.5, 0, 0.18], ["Al", "2c", 0.5, 0, 0.3839], ["Al", "2c", 0.5, 0, 0.593], ["Al", "2c", 0.5, 0, 0.8004], ["Si", "1b", 0.5, 0.5, 0.0746]], "relaxed_in": "r²SCAN", "starting_structure": "a calculated one, made by putting other elements into a structure from the Materials Project or the Crystallography Open Database and relaxing it with the learned potential PET-OMat"}, "values": {"mean_charges_e": {"La": 1.49, "Au": -3.5, "Al": 1.8, "Si": -1.88}, "charges_of_unlike_sites_e": {"Au1": -3.9, "Au2": -3.7, "Au3": -3.74, "Au4": -2.65, "Al1": 1.68, "Al2": 1.88, "Al3": 1.86, "Al4": 1.77}, "mean_basin_volumes_Å3": {"La": 21.9, "Au": 37.0, "Al": 8.2, "Si": 26.8}}, "ground_state": {"method": "r²SCAN", "program": "our DFT code", "energy_above_hull_meV_per_atom": 12, "magnetic_order": "none"}, "notes_on_the_results": {"notes": ["The remaining notes are on the crystal's structure and ground state.", "The crystal lies 12 meV per atom above another structure of this formula, one built by analogy with a form of SmAu₄Al₈Si, in space group I4/mmm."]}, "run_times": {"this_property": ["Our DFT code, r²SCAN single point with Bader charges (14 atoms, 384 k-points): 44 s on 4 vCPUs (AMD EPYC)."]}}